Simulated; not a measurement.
{"formula": "MgVBO4", "space_group": "Cmcm", "property": "refractive index and optical absorption", "method": {"name": "r²SCAN+U by independent particles, moved to HSE06's gap, without excitons, local fields, phonons or spin–orbit coupling", "program": "dft", "known_error": "We have no test on magnets, and in our tests on 54 other crystals with direct gaps over 1.2 eV, it missed the refractive index measured below the gap by 3% on average."}, "notes": ["In a magnet one shift for all transitions is crude, and those within an ion's own shell, which colour many such crystals, are missing.", "The onsets share the error of HSE06's gap. In our tests on seven magnetic oxides of Ti or V, HSE06's gap was 0.9 to 2.2 eV wider than the measured one.", "The remaining notes are on the crystal's structure and ground state.", "In our tests on oxides, the gap in r²SCAN with a U missed measured ones by 0.5 eV on average, and was about as often too wide as too narrow.", "r²SCAN+U can choose the wrong magnetic order, or give one to a crystal that really has none."], "caution": "Some of these results are doubtful; see the notes after them.", "values": {"refractive_index_at_long_wavelengths": 1.91, "electronic_permittivity": 3.64, "refractive_index_at_589_nm": 1.94, "refractive_index_at_589_nm_by_polarisation": {"along a": 1.86, "along b": 2.06, "along c": 1.91}, "birefringence_at_long_wavelengths": 0.172, "birefringence_at_589_nm": 0.198, "abbe_number": 32, "onset_of_direct_absorption_at_1_per_μm_eV": 3.45, "onset_above_band_gap_eV": 0.12, "onset_of_direct_absorption_at_10_per_μm_eV": 4.78, "direct_absorption_at_589_nm_per_μm": 0, "efficiency_of_an_ideal_solar_cell_0.5_μm_thick_by_direct_absorption_percent": 1.3}, "structure": {"cell": {"a": 5.234, "b": 7.91, "c": 6.052}, "sites": [["Mg", "4c", 0, 0.3304, 0.25], ["V", "4a", 0, 0, 0], ["B", "4c", 0, 0.6569, 0.25], ["O", "8f", 0, 0.2415, 0.5534], ["O", "8g", 0.2323, 0.5379, 0.25]], "relaxed_in": "r²SCAN+U (U = 1 eV on V)", "starting_structure": "a calculated one from the Alexandria database"}, "ground_state": {"method": "r²SCAN+U", "program": "dft", "energy_above_hull_meV_per_atom": 94, "magnetic_order": "antiferromagnetic"}, "notes_on_the_results": {"notes": ["Every transition is moved up by 1.62 eV, which makes the least direct gap 3.34 eV, as in HSE06. That is also its band gap, to within 0.02 eV.", "The transition across r²SCAN+U's least direct gap is forbidden or nearly so: its Kane energy 2|p|²/m is under 0.01 eV. No transition at that point up to 3.0 eV higher has a mean Kane energy of 1 eV.", "Some polarisation reaches 1 per μm at 3.40 eV, and at 3.53 eV all of them do, a spread of 0.13 eV. By axis, it is first reached at 3.51 eV along a, 3.40 eV along b and 3.48 eV along c.", "Up to 10 eV, the mean ε₂, smoothed by 0.1 eV, has 6 peaks, of which the lowest in energy and the most prominent are 0.41 at 3.6 eV, 2.5 at 5.9 eV, 4.4 at 8.7 eV and 4.1 at 9.6 eV.", "The order of its spins splits polarisations that the given structure makes alike, so the spread of the onsets is unsure, and the birefringence may owe something to that order."]}, "run_times": {"this_property": ["HSE06 single point with band energies (28 atoms, 30 k-points, bands at 8 k-points, spin-polarised): 52 s on 16 vCPUs (AMD EPYC).", "r²SCAN+U single point with independent-particle optics (28 atoms, 144 k-points, 184 bands, k·p interpolation between the k-points, spin-polarised): 75 s on 16 vCPUs (AMD EPYC).", "r²SCAN+U single point with independent-particle optics (28 atoms, 144 k-points, 1 k-point for the optics, 56 empty bands, spin-polarised): 33 s on 16 vCPUs (AMD EPYC).", "Together these used 43 vCPU-minutes."]}}